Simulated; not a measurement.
{"formula": "AlAm3O5", "space_group": "I4/mcm", "property": "plasma frequency and Fermi velocity", "method": {"name": "r²SCAN", "program": "The DFT code and BoltzTraP2 26.3.1", "known_error": "In our tests on 28 metals, its plasma frequencies missed the measured ones by 13% in the median and were mostly too high, most of all in the magnets Fe and FeSn, at 1.7 and 2.6 times the measured."}, "notes": ["BoltzTraP2 interpolated the bands from 219 irreducible k-points. The sums over the Fermi surface are at 300 K, without spin–orbit coupling. The plasma frequency is Drude's, unscreened. All electrons are taken to have one mean free path λ, which isn't calculated. Correlations that make electrons heavier are left out.", "In reality an actinide's 5f bands are much changed by spin–orbit coupling and by correlation, which are left out, so these figures are only a rough guide wherever those bands reach the Fermi level.", "These are the figures of the magnetic order that is given, and can change much with that order.", "The remaining notes are on the crystal's structure and ground state.", "Nearly all the compounds of Am from which the hull is built are copies of like elements' compounds, so a missing competing phase is likelier than usual.", "A partly filled 5f shell has several states in r²SCAN, and a calculation can end in one that is up to 0.1 eV per atom above the lowest, with another gap and another ranking of the magnetic orders. In our tests, r²SCAN's volumes for metals with moments on americium ran from 4 to 15% too large. In our tests against measurement, r²SCAN bound trivalent americium too weakly, by about 0.8 eV for each Am atom, and tetravalent by 0.4. So it can make americium divalent where it really isn't.", "The ground state's moments on americium are the spins alone, without the orbital moments that spin–orbit coupling brings. In trivalent americium, the usual kind, the orbital moment cancels the spin, so americium may really have no moment.", "DFT can miss strong correlation in the 5f bands of americium, so the real states at the Fermi level may be quite different.", "Without a U, r²SCAN can turn an insulating oxide or halide with moments into a metal.", "r²SCAN can give a metal moments that are too large, or that the real one lacks, and can choose the wrong order."], "caution": "The crystal's structure or ground state is in some doubt; see the notes after the results.", "values": {"plasma_frequency_eV": 0.6, "rms_fermi_velocity_1e5_m_per_s": 0.57, "resistivity_times_mean_free_path_1e-16_ohm_m2": 86.3, "lowest_plasma_frequency_eV": 0.45, "highest_plasma_frequency_eV": 0.67, "resistivity_times_mean_free_path_along_best_axis_1e-16_ohm_m2": 71.9, "resistivity_times_mean_free_path_along_worst_axis_1e-16_ohm_m2": 144, "spin_polarisation_of_current_percent": 100}, "structure": {"cell": {"a": 6.689, "c": 11.157}, "sites": [["Al", "4b", 0, 0.5, 0.25], ["Am", "4a", 0, 0, 0.25], ["Am", "8h", 0.1776, 0.6776, 0], ["O", "4c", 0, 0, 0], ["O", "16l", 0.1442, 0.6442, 0.3492]], "relaxed_in": "r²SCAN", "starting_structure": "a guess, made by putting other elements into another crystal's structure, with its cell estimated from like compounds, by learned potentials and a fit to DFT's volumes"}, "ground_state": {"method": "r²SCAN", "program": "dft", "energy_above_hull_meV_per_atom": 53, "magnetic_order": "ferromagnetic"}, "notes_on_the_results": {"notes": ["The plasma frequency is 0.67 eV in the ab plane and 0.45 along c, with a root mean square of 0.60.", "The resistivity times λ is 71.9 × 10⁻¹⁶ Ω m² in the ab plane and 144 along c, with a harmonic mean of 86.3.", "The mean plasma frequency is 0.60 eV for the majority spin and 0.00 eV for the minority spin, which add in squares. In these sums the two spins have 0.59 and 0.00 states per eV and atom. With one relaxation time, the current's spin polarisation is 100%, in favour of the majority spin.", "The remaining notes are on the crystal's structure and ground state.", "Spin–orbit coupling takes the ground state's density of states at the Fermi level from 0.64 to 0.83 per eV per atom. So large a change may come from a sharp peak, and is then unreliable."]}, "run_times": {"this_property": ["r²SCAN single point with band energies, 5 runs (18 atoms, 432 k-points, spin-polarised): from 67 s (bands at 40 k-points) to 2.7 min (bands at 320 k-points) on 16 vCPUs (Intel Xeon), summing to 8.4 min.", "BoltzTraP2, band interpolation and Boltzmann transport, 3 runs (18 atoms, 22 bands): from 6 s (40 irreducible k-points) to 7 s (219 irreducible k-points) on 4 vCPUs, summing to 19 s.", "Together these used 2.3 vCPU-hours."]}}